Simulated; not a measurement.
{"formula": "PtAsP", "space_group": "P2_13", "property": "surface energy and band edges", "of": {"face": "(2 1 0)", "terminations": ["P, with half a plane of Pt at 0.37 Å, As at 0.59 Å, As at 0.71 Å and As at 1.31 Å beneath it as cut", "As, with half a plane of Pt at 0.87 Å and P at 1.32 Å beneath it as cut"]}, "method": {"name": "r²SCAN on a slab, with HSE06 for the band edges that are marked so", "program": "dft", "known_error": "In our tests on ten faces, ionisation energies were on average 0.4 eV off in HSE06 and 0.8 in r²SCAN, and up to 1.1 and 1.7 too low (MgO), and seven faces' affinities 0.3 and 0.4 eV off on average, and up to 0.9 and 1.2; the surface energy is untested."}, "notes": ["The band edges given are the crystal's own.", "The surface stress is rough: in our test on one face of a metal, it went from 0.8 to 1.9 N/m with the mesh and the thickness.", "The cut isn't flat, but goes round some atoms.", "The cut breaks 10.4 Pt–As (2.50 Å) and 5.2 Pt–P (2.41 Å) bonds per nm², for the two new faces together.", "The slab's two sides differ, so its energy and stress are their means, and any pair of numbers is in the order of the terminations.", "The slab is bare and stoichiometric. A learned potential (PET-OMat) chose its cut and starting positions, from which r²SCAN relaxed it, with its middle held. A reconstruction may have been missed.", "The values leave out spin–orbit coupling."], "caution": "Some of these results are doubtful; see the notes after them.", "structure": {"cell": {"a": 5.866}, "sites": [["Pt", "4a", 0.2591, 0.2591, 0.2591], ["As", "4a", 0.636, 0.636, 0.636], ["P", "4a", 0.8628, 0.8628, 0.8628]], "relaxed_in": "r²SCAN", "starting_structure": "a calculated one from the Materials Project", "slab": {"atoms": 72, "thickness_A": 15.7, "surface_cell": {"a": 5.87, "b": 13.12, "gamma": 90.0}}}, "values": {"mean_surface_energy_J_per_m2": 1.68, "ionisation_energy_eV": [5.43, 5.23], "electron_affinity_eV": [4.62, 4.42], "ionisation_energy_hse06_eV": [5.57, 5.35], "electron_affinity_hse06_eV": [4.46, 4.23], "work_function_eV": [5.13, 4.93], "mean_tensile_surface_stress_averaged_over_directions_N_per_m": 0.9, "outer_atoms_move_out_from_slab_middle_A": [{"P": -0.26}, {"As": -0.29}]}, "ground_state": {"method": "r²SCAN", "program": "dft", "energy_above_hull_meV_per_atom": 17, "magnetic_order": "none"}, "notes_on_the_results": {"notes": ["Relaxing forms new As–P bonds of 2.44 Å.", "It moves As atoms by up to 1.0 Å, so the values are of a face that has rearranged, and may no longer end as it was cut.", "The slab has next to no gap, because its faces have states of their own or charge passes between them. Moments or a larger reconstruction could open a gap and lower the energy.", "HSE06 was run on a mesh that is coarse for a slab with no gap, so its band edges are less sure.", "Another cut of this face gives 1.8 J/m².", "The remaining notes are on the crystal's structure and ground state.", "At its size, the gap in r²SCAN is typically 20 to 40% too narrow, by our tests, and can be under half the real one."]}, "run_times": {"this_property": ["The learned potential PET-OMat, first guess at the structure, which DFT may not use (12 atoms): 10 s on 4 vCPUs (AMD EPYC).", "The learned potential PET-OMat, screening and relaxations of candidate slabs, 4 runs (at most 128 atoms): from 53 s (1 face) to 4.9 min (8 faces) on 16 vCPUs, summing to 9.1 min.", "r²SCAN relaxation in a fixed cell (24 atoms, 16 k-points, cell with vacuum, 5 steps): 77 s on 4 vCPUs (Intel Xeon Platinum 8488C).", "r²SCAN relaxation in a fixed cell, 9 runs (cell with vacuum): from 21 s (36 atoms, 16 k-points, 5 steps) to 2.9 min (48 atoms, 21 k-points, 6 steps) on 16 vCPUs, summing to 14 min.", "r²SCAN single point, 13 runs: from 19 s (12 atoms, 150 k-points) to 5.5 min (72 atoms, 15 k-points, cell with vacuum) on 4 vCPUs, summing to 24 min.", "r²SCAN single point, 12 runs: from 24 s (48 atoms, 8 k-points, cell with vacuum) to 8.9 min (144 atoms, 28 k-points, cell with vacuum) on 16 vCPUs, summing to 28 min.", "r²SCAN single point (48 atoms, 50 k-points, cell with vacuum): 7 s on one H100 GPU.", "r²SCAN single point with band energies, 4 runs (cell with vacuum): from 52 s (36 atoms, 25 k-points, bands at 28 k-points) to 4.6 min (60 atoms, 20 k-points, bands at 22 k-points) on 16 vCPUs, summing to 13 min.", "r²SCAN single point with band energies (12 atoms, 5×5×5 k-mesh, bands at 1 k-point): 10 s on 4 vCPUs (Intel Xeon Platinum 8488C).", "HSE06 single point with band energies (12 atoms, 5×5×5 k-mesh, bands at 6 k-points): 57 s on 16 vCPUs (AMD EPYC).", "HSE06 single point, 4 runs (cell with vacuum): from 34 s (24 atoms, 9 k-points) to 5.5 min (48 atoms, 8 k-points) on 16 vCPUs (AMD EPYC), summing to 11 min.", "Together these used 22 vCPU-hours and 7 s of an H100.", "These runs were for 6 cuts of its faces together."]}}